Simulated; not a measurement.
{"formula": "KTl3In2Cl6", "space_group": "C2/m", "property": "refractive index and optical absorption", "method": {"name": "r²SCAN+rVV10 by independent particles, moved to HSE06's gap, without excitons, local fields, phonons or spin–orbit coupling", "program": "dft", "known_error": "In our tests on 54 crystals with direct gaps over 1.2 eV, it missed the refractive index measured below the gap by 3% on average, while Abbe numbers were about a quarter too high, and absorption near the edge was often only half the measured."}, "notes": ["The onsets share the error of HSE06's gap. In our tests on 150 semiconductors to which it gave 1 to 4 eV, HSE06 missed the measured gap by 0.3 eV on average, and was up to about 1 eV too narrow in ionic ones.", "In our tests on five halides of Tl or Pb, HSE06's gap with the coupling was 0.4 to 1.0 eV narrower than the measured one.", "Coordinates of k are in the reciprocal axes of the conventional cell.", "The remaining notes are on the crystal's structure and ground state.", "Without spin–orbit coupling, the gap in r²SCAN+rVV10 of a halide of Tl or Pb is typically about 10% too narrow.", "With spin–orbit coupling a gap in r²SCAN+rVV10 is usually too narrow, so it needn't be nearer the real one than the gap without."], "caution": "Some of these results are doubtful; see the notes after them.", "structure": {"cell": {"a": 7.792, "b": 13.376, "c": 7.713, "beta": 109.25}, "sites": [["K", "2a", 0, 0, 0], ["Tl", "2d", 0, 0.5, 0.5], ["Tl", "4h", 0, 0.1694, 0.5], ["In", "4g", 0, 0.3343, 0], ["Cl", "4i", 0.239, 0, 0.7461], ["Cl", "8j", 0.2418, 0.1639, 0.2394]], "relaxed_in": "r²SCAN+rVV10", "starting_structure": "a calculated one from the Alexandria database"}, "values": {"refractive_index_at_long_wavelengths": 2.08, "electronic_permittivity": 4.32, "refractive_index_at_589_nm": 2.2, "birefringence_at_long_wavelengths": 0.005, "birefringence_at_589_nm": 0.006, "abbe_number": 10, "onset_of_direct_absorption_at_1_per_μm_eV": 2.88, "onset_above_band_gap_eV": 0.03, "onset_of_direct_absorption_at_10_per_μm_eV": 3.5, "direct_absorption_at_589_nm_per_μm": 0, "efficiency_of_an_ideal_solar_cell_0.5_μm_thick_by_direct_absorption_percent": 5.9}, "ground_state": {"method": "r²SCAN+rVV10", "program": "dft", "energy_above_hull_meV_per_atom": 67, "magnetic_order": "none"}, "notes_on_the_results": {"notes": ["Every transition is moved up by 0.51 eV, which makes the least direct gap 2.86 eV, as in HSE06. That is also its band gap, to within 0.02 eV.", "The transition across r²SCAN+rVV10's least direct gap, at the zone-boundary point k = (0.5, 0.5, −0.5), is allowed: its Kane energy 2|p|²/m is 1.56 eV, as a mean over polarisations.", "The polarisations' onsets lie close together: their spread, from where one reaches 1 per μm to where all do, is 0.06 eV.", "Up to 10 eV, the mean ε₂, smoothed by 0.1 eV, has peaks of 3.3 at 4.0 eV, 8.3 at 6.0 eV, 4.8 at 6.9 eV and 4.1 at 8.5 eV.", "Sunlight (AM1.5G) offers 2.7 mA/cm² above the band gap of 2.85 eV, of which a film 500 nm thick on a mirror, with no reflection at its front, absorbs 2.5. With only the radiative loss of a perfect absorber with that gap, a film's efficiency would be 5.9%.", "Spin–orbit coupling, which is left out, narrows the least direct gap by 0.13 eV, and may move the onsets by as much. The Abbe number would be lower, with the edge so near to blue light."]}, "run_times": {"this_property": ["HSE06 single point with band energies (12 atoms, 3×3×3 k-mesh, bands at 4 k-points): 30 s on 16 vCPUs (Intel Xeon).", "r²SCAN+rVV10 single point with independent-particle optics (12 atoms, 60 k-points, 124 bands, k·p interpolation between the k-points): 1.8 min on 4 vCPUs (Intel Xeon).", "r²SCAN+rVV10 single point with independent-particle optics (12 atoms, 60 k-points, 1 k-point for the optics, 24 empty bands): 50 s on 4 vCPUs (Intel Xeon).", "Together these used 19 vCPU-minutes."]}}